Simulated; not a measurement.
{"formula": "YIr2B2", "space_group": "Fddd", "property": "surface energy and work function", "of": {"face": "(0 0 1)", "termination": "half a plane of Ir, with YB2 at 1.35 Å beneath it as cut"}, "method": {"name": "r²SCAN on a slab", "program": "dft"}, "notes": ["The cut leaves half of one plane on each side, and a face that ends in a whole plane can have very different values.", "The cut breaks 14.8 Ir–B (2.06 to 2.17 Å), 14.8 Y–B (3.13 Å), 14.8 Y–Ir (3.04 to 3.22 Å) and 3.7 Ir–Ir (2.76 Å) bonds per nm², for the two new faces together.", "The slab is bare and stoichiometric. A learned potential (PET-OMat) chose its cut and starting positions, from which r²SCAN relaxed it.", "The values leave out spin–orbit coupling."], "caution": "Some of these results are doubtful; see the notes after them.", "structure": {"origin_choice": 2, "cell": {"a": 5.825, "b": 9.28, "c": 10.778}, "sites": [["Y", "8a", 0.125, 0.125, 0.125], ["Ir", "16g", 0.125, 0.125, 0.497], ["B", "16f", 0.125, 0.4442, 0.125]], "relaxed_in": "r²SCAN", "starting_structure": "a measured one from the Crystallography Open Database", "slab": {"atoms": 60, "thickness_A": 16.2, "surface_cell": {"a": 5.48, "b": 9.89, "gamma": 94.1}}}, "values": {"surface_energy_J_per_m2": null, "work_function_eV": null}, "ground_state": {"method": "r²SCAN", "program": "dft", "energy_above_hull_meV_per_atom": 0, "magnetic_order": "none"}, "notes_on_the_results": {"notes": ["More than 3.5 Å below the face, neighbouring atoms move 0.5 Å against each other as the slab relaxes, so it may no longer be a piece of this crystal. So its figures are unreliable, and none is given as a value."], "on_the_method": {"known_error": "None applies, since it gives no value."}}, "run_times": {"this_property": ["The learned potential PET-OMat, first guess at the structure, which DFT may not use (10 atoms): 9 s on 4 vCPUs (AMD EPYC).", "The learned potential PET-OMat, screening and relaxations of candidate slabs, 3 runs (at most 112 atoms): from 48 s (1 face) to 4.5 min (13 faces) on 16 vCPUs (AMD EPYC), summing to 6.2 min.", "r²SCAN relaxation in a fixed cell, 4 runs (cell with vacuum): from 43 s (30 atoms, 42 k-points, 6 steps) to 2.2 min (60 atoms, 28 k-points, 9 steps) on 16 vCPUs (AMD EPYC), summing to 4.9 min.", "r²SCAN single point, 8 runs: from 18 s (10 atoms, 1,300 k-points) to 1.8 min (60 atoms, 60 k-points, cell with vacuum) on 16 vCPUs (AMD EPYC), summing to 6.1 min.", "Together these used 4.6 vCPU-hours.", "These runs were for 4 cuts of its faces together."]}}